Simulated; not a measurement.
{"formula": "Cs4PuO5", "space_group": "I4", "property": "refractive index and optical absorption", "method": {"name": "r²SCAN+rVV10 by independent particles, moved to HSE06's gap, without excitons, local fields, phonons or spin–orbit coupling", "program": "dft", "known_error": "We have no test on magnets, and in our tests on 54 other crystals with direct gaps over 1.2 eV, it missed the refractive index measured below the gap by 3% on average."}, "notes": ["Spin–orbit coupling, which is left out, splits a partly filled f shell, and may change the gap and this spectrum markedly.", "The onsets share the error of HSE06's gap. We have no test on such magnets, and in our tests on four magnetic dioxides of actinides HSE06 missed the measured gap by 0.3 eV on average.", "The remaining notes are on the crystal's structure and ground state.", "A partly filled 5f shell has several states in r²SCAN, and a calculation can end in one that is up to 0.1 eV per atom above the lowest, with another gap and another ranking of the magnetic orders.", "r²SCAN puts the filled 5f levels of plutonium too high and the empty ones too low, so the real gap may be much wider than r²SCAN's, as it was by 1.5 to 2 eV in our tests of three dioxides.", "r²SCAN+rVV10 can choose the wrong magnetic order, or give one to a crystal that really has none."], "caution": "Some of these results are doubtful; see the notes after them.", "structure": {"cell": {"a": 8.84, "c": 5.983}, "sites": [["Cs", "8c", 0.0892, 0.3001, 0], ["Pu", "2a", 0, 0, 0.4775], ["O", "2a", 0, 0, 0.1329], ["O", "8c", 0.0762, 0.2115, 0.503]], "relaxed_in": "r²SCAN+rVV10", "starting_structure": "a calculated one from the Alexandria database"}, "values": {"refractive_index_at_long_wavelengths": 1.86, "electronic_permittivity": 3.47, "refractive_index_at_589_nm": 1.91, "refractive_index_at_589_nm_by_polarisation": {"across c": 1.93, "along c": 1.85}, "birefringence_at_long_wavelengths": 0.084, "birefringence_at_589_nm": 0.085, "abbe_number": 27, "onset_of_direct_absorption_at_1_per_μm_eV": 4.02, "onset_above_band_gap_eV": 0.91, "onset_of_direct_absorption_at_10_per_μm_eV": 4.26, "direct_absorption_at_589_nm_per_μm": 0, "efficiency_of_an_ideal_solar_cell_0.5_μm_thick_by_direct_absorption_percent": 0.4}, "ground_state": {"method": "r²SCAN+rVV10", "program": "dft", "energy_above_hull_meV_per_atom": 15, "magnetic_order": "antiferromagnetic"}, "notes_on_the_results": {"notes": ["Every transition is moved up by 1.77 eV, which makes the least direct gap 3.12 eV, as in HSE06. That is also its band gap, to within 0.02 eV.", "The transition across r²SCAN+rVV10's least direct gap is forbidden or nearly so: its Kane energy 2|p|²/m is under 0.01 eV. No transition at that point up to 3.0 eV higher has a mean Kane energy of 1 eV.", "Direct absorption that is under 1 per μm, but can still matter in a thick piece, begins at the least direct gap of 3.12 eV.", "Some polarisation reaches 1 per μm at 3.26 eV, but from 3.29 to 3.97 eV none does, and only at 4.03 eV do they all. By axis, it is first reached at 3.98 eV across c and 4.03 eV along c. In between, the strongest absorption falls back to 0.00 per μm, at 3.73 eV.", "Up to 10 eV, the mean ε₂, smoothed by 0.1 eV, has 7 peaks, of which the lowest in energy and the most prominent are 2.0 at 4.6 eV, 4.2 at 7.2 eV, 4.5 at 8.0 eV and 3.2 at 8.9 eV.", "Sunlight (AM1.5G) offers 1.3 mA/cm² above the band gap of 3.11 eV, of which a film 500 nm thick on a mirror, with no reflection at its front, absorbs 0.1. With only the radiative loss of a perfect absorber with that gap, a film's efficiency would be 0.4%. That is as uncertain as the absorption near the edge.", "The shift exceeds the gap that it corrects, so the strength of the absorption near the edge is uncertain. Where that absorption is strong, the index is uncertain too, even at long wavelengths. In a magnet one shift for all transitions is crude, and those within an ion's own shell, which colour many such crystals, are missing. With Pu, spin–orbit coupling could lower the edge by anything from almost nothing to about 1.2 eV, and no value from this spectrum is corrected for that. If p, d or f levels of Pu form a band edge, spin–orbit coupling mixes them, which can brighten a weak or forbidden transition, though not one that parity forbids, and can shrink the spread between polarisations. r²SCAN+rVV10 misplaces the f levels of Pu, so the transitions from or to them are unreliable.", "The order of its spins splits polarisations that the given structure makes alike, so the spread of the onsets is unsure, and the birefringence may owe something to that order.", "A weaker band lies below the main absorption, and the onset at 1 per μm may be either's.", "The remaining notes are on the crystal's structure and ground state.", "The ground state's moments on plutonium are the spins alone, without the orbital moments that spin–orbit coupling brings. The real moments on plutonium, and their order, may be quite different, or they may vanish."]}, "run_times": {"this_property": ["HSE06 single point with band energies, 2 runs (20 atoms, 18 k-points, bands at 6 k-points, spin-polarised): 12 to 14 min each on 16 vCPUs.", "PBEsol+U single point, 2 runs (20 atoms, 8 k-points, spin-polarised): 20 to 27 s each on 4 vCPUs (Intel Xeon).", "PBEsol+U search for the lowest filling of the orbitals (20 atoms, 8 k-points, spin-polarised, light settings): 2.2 min on 4 vCPUs (Intel Xeon).", "r²SCAN+rVV10 single point with independent-particle optics, 2 runs (20 atoms, 128 k-points, spin-polarised): 3.1 min (1 k-point for the optics, 54 empty bands) and 92 min (111 empty bands, k·p interpolation between the k-points) on 16 vCPUs (Intel Xeon).", "Together these used 33 vCPU-hours."]}}